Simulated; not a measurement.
{"material": "Zn(0001) on MgWO₄(−111) (wolframite structure)", "family": "metal films on oxides and halides", "design": {"metal": "Zn(0001)", "substrate": "MgWO4(-111)"}, "interface": "Zn(0001) on MgWO₄(−111) (wolframite structure)", "metal_structure": "hcp", "model": "A clean film on a clean face, at 0 K. It is strained to a common cell with at least six of its atoms to a layer, and never to a smaller one or a multiple of that, even where the two lattices match, so it usually meets the face at many different sites. The work of adhesion is the work to part them, or twice the metal's surface energy if that is less. The contact angle follows from it by the Young–Dupré equation.", "method": "r²SCAN+rVV10 with PAW at 450 eV, in the DFT code. The learned potential PET-MAD searched for the face's reconstruction and the film's placing, and DFT relaxed the lowest that it found, with the ceramic's lower half held and the film's outer layers rigid. There is no dipole correction. Each material's crystal and surface energy, and an insulator's band edges, were calculated once beforehand, and aren't among this design's timed runs.", "check_against_measurements": {"summary": "The work of adhesion was compared with published wetting, mostly read at second hand (Harding 1970, Ogino 1973, Li 1992, Gladkikh 2015, and others). Nearly all is of liquid drops, whose works were divided by 0.78, the median ratio of the liquids' measured tensions to the calculated surface energies. On 46 pairs, changes were 0.73 J/m² off, against 0.84 for predicting none, but changes of substrate alone were no better than predicting none, and Fe, Co and Ni on silica came out about 1 J/m² too low. So the least change is supported only for a change of metal. A single contact angle, fitted to all pairs, does better, at 0.60. Pairs that reacted in the laboratory were left out, though some are allowed here, such as Ti on MgO. The angle was not scored, and the height and the barrier are unchecked. Three pairs that were found later, on Y₂O₃ and BaTiO₃, were missed by 0.4 to 0.6 J/m², and leave those figures nearly as they are. Only 16 of the listed crystals were compared, so the rest are unchecked, as are films of Sb, Bi and compounds.", "properties": {"work of adhesion": {"bar": "missed, with an error in a change of 0.73 J/m² where at most 0.45 was allowed, and 73% of signs right where 80% were needed", "least_change_taken_as_resolved": "0.8 J/m²"}}, "failed": {"a work of adhesion's change between two substrates": "an error in a change of 0.68 J/m², against a bar of 0.45 and 0.60 for predicting no change"}}, "warnings": ["A barrier below about 1 eV may be no barrier at all, since r²SCAN's Fermi level stops near its own conduction edge, which lies up to 0.8 eV below HSE06's.", "There is no Hubbard U, and no spin unless the metal is a magnet, so electrons that pass to the oxide's cations are poorly described."], "work_of_adhesion_J_per_m2": 0.4, "work_to_part_J_per_m2": 0.4, "work_to_part_before_sides_relax_J_per_m2": 0.47, "work_to_part_by_PET_MAD_J_per_m2": 0.21, "given_back_as_sides_relax_J_per_m2": {"film": 0.03, "ceramic": 0.04}, "contact_angle_degrees": 108, "metal_surface_energy_J_per_m2": 0.58, "ceramic_surface_energy_mean_of_both_faces_J_per_m2": 1.1, "first_layer_above_highest_ceramic_atom_angstrom": 2.36, "first_layer_to_nearest_ceramic_atom": {"Zn–O": {"least_angstrom": 2.11, "mean_angstrom": 3.2, "film_atoms": 15, "film_atoms_near_the_least": 2, "near_means_within_angstrom": 0.35}, "Zn–Mg": {"least_angstrom": 3.61, "mean_angstrom": 4.23, "film_atoms": 15, "film_atoms_near_the_least": 2, "near_means_within_angstrom": 0.35}, "Zn–W": {"least_angstrom": 3.64, "mean_angstrom": 4.24, "film_atoms": 15, "film_atoms_near_the_least": 5, "near_means_within_angstrom": 0.35}}, "in_the_top_angstrom_of_a_cell_of_the_bare_face": "5 O and 1 Mg", "area_angstrom2": 89.1, "film_principal_strains": [0.0495, -0.0458], "angle_as_laid_between_film_shortest_in_plane_bond_and_face_shortest_repeat_degrees": 0.0, "k_mesh": [4, 2, 1], "electron_barrier_with_HSE06_edges_eV": 0.46, "ceramic_HSE06_gap_on_its_mesh_eV": 4.88, "barrier_range_over_the_middle_atoms_eV": 1.16, "barrier_definition": "The bulk's HSE06 conduction edge, lined up on the electrostatic potential at the slab's middle atoms, less the slab's r²SCAN+rVV10 Fermi level. The range is the span of those atoms' line-ups. That span is between single sites of a thin, relaxed slab, and isn't the mean's error. In 173 test designs the innermost atoms alone moved the mean by at most about 0.25 eV.", "bulk_HSE06_and_r2SCAN_edges_seconds_on_16_CPUs": 31, "crystals": ["MgWO₄ is indexed in P2/c, with a = 4.668 Å, b = 5.663 Å, c = 4.911 Å, β = 90.5°, as DFT relaxed it. It started from the Crystallography Open Database's entry 9013903, which PET-MAD relaxed first."], "structure_relaxed_by_PET_MAD": {"cell_angstrom": [[-3.546, 6.604, 0.0], [-9.95, -6.604, 0.0], [0.0, 0.0, 29.201]], "elements": ["O", "O", "O", "O", "O", "O", "Mg", "Mg", "W", "W", "O", "O", "O", "O", "W", "W", "Mg", "Mg", "O", "O", "O", "O", "O", "O", "O", "O", "O", "O", "O", "O", "Mg", "Mg", "W", "W", "O", "O", "O", "O", "W", "W", "Mg", "Mg", "O", "O", "O", "O", "O", "O", "O", "O", "O", "O", "O", "O", "Mg", "Mg", "W", "W", "O", "O", "O", "O", "W", "W", "Mg", "Mg", "O", "O", "O", "O", "O", "O", "Zn", "Zn", "Zn", "Zn", "Zn", "Zn", "Zn", "Zn", "Zn", "Zn", "Zn", "Zn", "Zn", "Zn", "Zn", "Zn", "Zn", "Zn", "Zn", "Zn", "Zn", "Zn", "Zn", "Zn", "Zn", "Zn", "Zn", "Zn", "Zn", "Zn", "Zn", "Zn", "Zn", "Zn", "Zn", "Zn", "Zn", "Zn", "Zn", "Zn", "Zn", "Zn", "Zn", "Zn", "Zn", "Zn", "Zn", "Zn", "Zn", "Zn", "Zn", "Zn", "Zn", "Zn", "Zn", "Zn", "Zn", "Zn", "Zn", "Zn"], "positions_angstrom": [[-7.535, -0.64, 5.558], [-4.333, 5.964, 5.558], [-11.726, -0.761, 5.5], [-4.978, -0.761, 5.5], [-2.568, 1.388, 5.835], [-9.316, 1.388, 5.835], [-4.5, 1.281, 6.33], [-11.248, 1.281, 6.33], [-2.814, 4.795, 6.505], [-6.016, -1.809, 6.505], [-9.692, -4.808, 6.384], [-6.49, 1.796, 6.384], [-4.17, 3.505, 6.311], [-7.372, -3.099, 6.311], [-1.201, 0.702, 6.677], [-7.949, 0.702, 6.677], [-9.344, -2.774, 6.902], [-6.141, 3.83, 6.902], [-11.418, -2.784, 7.237], [-4.67, -2.784, 7.237], [-9.216, -0.82, 7.54], [-2.468, -0.82, 7.54], [-3.259, 5.909, 7.842], [-6.461, -0.695, 7.842], [-4.222, 1.098, 8.379], [-10.97, 1.098, 8.379], [-1.533, 1.204, 8.526], [-8.28, 1.204, 8.526], [-9.166, -3.447, 8.833], [-5.964, 3.157, 8.833], [-11.18, -3.504, 9.286], [-7.978, 3.1, 9.286], [-9.579, -0.259, 9.321], [-2.831, -0.259, 9.321], [-3.245, 3.527, 9.45], [-6.447, -3.077, 9.45], [-10.939, -1.393, 9.581], [-4.191, -1.393, 9.581], [-4.601, 2.382, 9.716], [-7.804, -4.228, 9.707], [-12.94, -0.94, 9.805], [-6.207, -0.922, 9.798], [-8.243, -1.015, 10.269], [-5.021, 5.597, 10.242], [-5.975, 0.97, 10.569], [-9.108, -5.676, 10.56], [-3.264, 1.038, 10.675], [-9.99, 1.03, 10.666], [-10.946, -3.807, 11.213], [-7.815, 2.859, 11.335], [-5.009, 2.988, 11.513], [-8.159, -3.668, 11.532], [-2.744, 4.93, 11.856], [-5.963, -1.589, 11.771], [-7.998, -1.758, 12.13], [-4.804, 4.934, 12.123], [-9.409, -5.185, 12.395], [-6.292, 1.491, 12.376], [-9.981, -1.455, 12.7], [-3.218, -1.237, 12.681], [-0.929, 0.345, 12.681], [-7.737, 0.386, 12.724], [-11.384, -2.713, 12.548], [-4.591, -2.447, 12.57], [-2.941, 0.902, 12.688], [-9.754, 0.52, 12.566], [-4.918, 0.786, 13.203], [-11.585, 0.722, 13.249], [-2.503, 2.833, 13.528], [-5.558, -3.038, 13.933], [-9.859, -3.846, 13.526], [-6.626, 2.879, 13.566], [-14.838, -1.348, 16.504], [-15.998, 0.872, 16.596], [-17.502, -1.401, 16.623], [-19.058, -3.465, 15.972], [-17.189, 3.076, 16.414], [-18.698, 0.903, 16.534], [-20.217, -1.287, 16.627], [-21.711, -3.486, 16.591], [-23.249, -5.712, 16.565], [-19.839, 3.067, 15.702], [-21.379, 0.984, 16.544], [-22.907, -1.28, 16.55], [-24.422, -3.502, 16.572], [-24.062, 0.938, 16.507], [-25.602, -1.301, 16.555], [-14.726, 0.161, 18.972], [-15.918, 2.366, 18.949], [-17.435, 0.167, 18.942], [-18.944, -2.037, 18.947], [-17.123, 4.548, 18.911], [-18.625, 2.372, 18.948], [-20.123, 0.196, 18.94], [-21.637, -2.024, 18.974], [-23.15, -4.232, 18.971], [-16.252, -2.049, 18.961], [-21.301, 2.397, 18.923], [-22.815, 0.19, 18.923], [-24.348, -2.035, 18.987], [-20.437, -4.22, 18.987], [-25.517, 0.168, 18.947], [-14.78, -1.272, 21.331], [-15.962, 0.929, 21.331], [-17.479, -1.272, 21.331], [-18.996, -3.474, 21.331], [-17.144, 3.13, 21.331], [-18.661, 0.929, 21.331], [-20.178, -1.272, 21.331], [-21.695, -3.474, 21.331], [-23.213, -5.675, 21.331], [-19.843, 3.13, 21.331], [-21.36, 0.929, 21.331], [-22.877, -1.272, 21.331], [-24.394, -3.474, 21.331], [-24.059, 0.929, 21.331], [-25.576, -1.272, 21.331], [-14.668, 0.195, 23.701], [-15.85, 2.396, 23.701], [-17.367, 0.195, 23.701], [-18.884, -2.006, 23.701], [-17.032, 4.598, 23.701], [-18.549, 2.396, 23.701], [-20.066, 0.195, 23.701], [-21.584, -2.006, 23.701], [-23.101, -4.208, 23.701], [-16.185, -2.006, 23.701], [-21.248, 2.396, 23.701], [-22.766, 0.195, 23.701], [-24.283, -2.006, 23.701], [-20.402, -4.208, 23.701], [-25.465, 0.195, 23.701]]}, "structure_relaxed_by_DFT": {"cell_angstrom": [[-3.546, 6.604, 0.0], [-9.95, -6.604, 0.0], [0.0, 0.0, 29.201]], "elements": ["O", "O", "O", "O", "O", "O", "Mg", "Mg", "W", "W", "O", "O", "O", "O", "W", "W", "Mg", "Mg", "O", "O", "O", "O", "O", "O", "O", "O", "O", "O", "O", "O", "Mg", "Mg", "W", "W", "O", "O", "O", "O", "W", "W", "Mg", "Mg", "O", "O", "O", "O", "O", "O", "O", "O", "O", "O", "O", "O", "Mg", "Mg", "W", "W", "O", "O", "O", "O", "W", "W", "Mg", "Mg", "O", "O", "O", "O", "O", "O", "Zn", "Zn", "Zn", "Zn", "Zn", "Zn", "Zn", "Zn", "Zn", "Zn", "Zn", "Zn", "Zn", "Zn", "Zn", "Zn", "Zn", "Zn", "Zn", "Zn", "Zn", "Zn", "Zn", "Zn", "Zn", "Zn", "Zn", "Zn", "Zn", "Zn", "Zn", "Zn", "Zn", "Zn", "Zn", "Zn", "Zn", "Zn", "Zn", "Zn", "Zn", "Zn", "Zn", "Zn", "Zn", "Zn", "Zn", "Zn", "Zn", "Zn", "Zn", "Zn", "Zn", "Zn", "Zn", "Zn", "Zn", "Zn", "Zn", "Zn"], "positions_angstrom": [[-7.535, -0.64, 5.558], [-4.333, 5.964, 5.558], [-11.726, -0.761, 5.5], [-4.978, -0.761, 5.5], [-2.568, 1.388, 5.835], [-9.316, 1.388, 5.835], [-4.5, 1.281, 6.33], [-11.248, 1.281, 6.33], [-2.814, 4.795, 6.505], [-6.016, -1.809, 6.505], [-9.692, -4.808, 6.384], [-6.49, 1.796, 6.384], [-4.17, 3.505, 6.311], [-7.372, -3.099, 6.311], [-1.201, 0.702, 6.677], [-7.949, 0.702, 6.677], [-9.344, -2.774, 6.902], [-6.141, 3.83, 6.902], [-11.418, -2.784, 7.237], [-4.67, -2.784, 7.237], [-9.216, -0.82, 7.54], [-2.468, -0.82, 7.54], [-3.259, 5.909, 7.842], [-6.461, -0.695, 7.842], [-4.222, 1.098, 8.379], [-10.97, 1.098, 8.379], [-1.533, 1.204, 8.526], [-8.28, 1.204, 8.526], [-9.166, -3.447, 8.833], [-5.964, 3.157, 8.833], [-11.18, -3.504, 9.286], [-7.978, 3.1, 9.286], [-9.579, -0.259, 9.321], [-2.831, -0.259, 9.321], [-3.245, 3.527, 9.45], [-6.447, -3.077, 9.45], [-10.939, -1.393, 9.581], [-4.191, -1.393, 9.581], [-4.608, 2.382, 9.726], [-7.811, -4.225, 9.723], [-12.939, -0.953, 9.852], [-6.206, -0.931, 9.828], [-8.242, -1.021, 10.244], [-5.031, 5.586, 10.233], [-5.958, 0.965, 10.521], [-9.116, -5.669, 10.519], [-3.25, 1.033, 10.66], [-9.984, 1.025, 10.66], [-10.902, -3.773, 11.216], [-7.8, 2.853, 11.272], [-5.007, 2.982, 11.493], [-8.16, -3.658, 11.515], [-2.764, 4.931, 11.847], [-5.973, -1.612, 11.755], [-8.013, -1.742, 12.174], [-4.811, 4.917, 12.172], [-9.464, -5.161, 12.36], [-6.315, 1.49, 12.345], [-9.987, -1.429, 12.681], [-3.235, -1.258, 12.691], [-0.952, 0.345, 12.649], [-7.75, 0.384, 12.675], [-11.401, -2.702, 12.581], [-4.598, -2.489, 12.545], [-2.976, 0.859, 12.734], [-9.774, 0.546, 12.634], [-4.956, 0.776, 13.182], [-11.637, 0.752, 13.208], [-2.565, 2.773, 13.436], [-5.593, -3.176, 13.835], [-9.891, -3.842, 13.527], [-6.655, 2.867, 13.504], [-14.787, -1.324, 16.212], [-15.956, 0.887, 16.311], [-17.475, -1.337, 16.33], [-19.01, -3.495, 15.922], [-17.137, 3.085, 16.089], [-18.652, 0.892, 16.204], [-20.19, -1.291, 16.319], [-21.7, -3.498, 16.266], [-23.223, -5.719, 16.288], [-19.825, 3.094, 15.857], [-21.358, 0.929, 16.268], [-22.877, -1.292, 16.203], [-24.383, -3.506, 16.167], [-24.067, 0.913, 16.248], [-25.568, -1.308, 16.2], [-14.694, 0.17, 18.643], [-15.882, 2.381, 18.614], [-17.402, 0.18, 18.626], [-18.914, -2.031, 18.622], [-17.071, 4.565, 18.6], [-18.586, 2.382, 18.616], [-20.094, 0.191, 18.634], [-21.614, -2.022, 18.65], [-23.127, -4.224, 18.629], [-16.211, -2.034, 18.633], [-21.267, 2.397, 18.61], [-22.788, 0.186, 18.621], [-24.318, -2.03, 18.642], [-20.413, -4.216, 18.632], [-25.487, 0.172, 18.619], [-14.795, -1.285, 20.953], [-15.977, 0.916, 20.953], [-17.494, -1.285, 20.953], [-19.011, -3.487, 20.953], [-17.159, 3.117, 20.953], [-18.676, 0.916, 20.953], [-20.193, -1.285, 20.953], [-21.71, -3.487, 20.953], [-23.228, -5.688, 20.953], [-19.858, 3.117, 20.953], [-21.375, 0.916, 20.953], [-22.892, -1.285, 20.953], [-24.409, -3.487, 20.953], [-24.074, 0.916, 20.953], [-25.591, -1.285, 20.953], [-14.683, 0.182, 23.323], [-15.865, 2.383, 23.323], [-17.382, 0.182, 23.323], [-18.899, -2.019, 23.323], [-17.047, 4.585, 23.323], [-18.564, 2.383, 23.323], [-20.081, 0.182, 23.323], [-21.598, -2.019, 23.323], [-23.116, -4.221, 23.323], [-16.2, -2.019, 23.323], [-21.263, 2.383, 23.323], [-22.78, 0.182, 23.323], [-24.298, -2.019, 23.323], [-20.417, -4.221, 23.323], [-25.48, 0.182, 23.323]]}, "run_times": ["search of a film's placings with PET-MAD (132 atoms): 203 s on 16 vCPUs (AMD EPYC).", "r²SCAN+rVV10 relaxation of a slab, 5 runs (60 to 132 atoms): 59 to 495 s each on 16 vCPUs (AMD EPYC).", "r²SCAN+rVV10 levels of a slab (132 atoms): 91 s on 16 vCPUs (AMD EPYC)."]}